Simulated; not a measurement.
{"formula": "Lu2PuO6", "space_group": "Immm", "property": "band gap", "method": {"name": "HSE06, without phonons or spin–orbit coupling", "program": "dft", "known_error": "We have no test on such magnets, and in our tests on four magnetic dioxides of actinides HSE06 missed the measured gap by 0.3 eV on average."}, "notes": ["Whether the gap is direct is judged in the zone of the magnetic cell, which is twice as large as the crystal's primitive cell and folds its bands.", "Spin–orbit coupling, which is left out, splits a partly filled f shell, and may change this gap markedly.", "The remaining notes are on the crystal's structure and ground state.", "A partly filled 5f shell has several states in r²SCAN, and a calculation can end in one that is up to 0.1 eV per atom above the lowest, with another gap and another ranking of the magnetic orders.", "r²SCAN puts the filled 5f levels of plutonium too high and the empty ones too low, so the real gap may be much wider than r²SCAN's, as it was by 1.5 to 2 eV in our tests of three dioxides.", "r²SCAN can choose the wrong magnetic order, or give one to a crystal that really has none."], "caution": "The crystal's structure or ground state is in some doubt; see the notes after the results.", "values": {"band_gap_eV": 1.75, "gap_type": "indirect", "least_direct_gap_eV": 1.85, "band_gap_with_spin_orbit_eV": null}, "structure": {"cell": {"a": 3.815, "b": 5.247, "c": 10.774}, "sites": [["Lu", "4i", 0, 0, 0.3353], ["Pu", "2a", 0, 0, 0], ["O", "4h", 0, 0.2643, 0.5], ["O", "8l", 0, 0.2446, 0.1582]], "relaxed_in": "r²SCAN", "starting_structure": "a guess, made by putting other elements into a structure that a learned potential had relaxed, and scaling its cell"}, "ground_state": {"method": "r²SCAN", "program": "dft", "energy_above_hull_meV_per_atom": 45, "band_gap_eV": 0.41, "band_gap_with_spin_orbit_eV": 0.39, "magnetic_order": "antiferromagnetic", "kind_of_order_is_decided_in_this_method": false}, "notes_on_the_results": {"notes": ["HSE06 with spin–orbit coupling isn't set up here for magnets. The change that the coupling makes in r²SCAN would leave a gap of 1.73 eV, but what it does to this partly filled shell there needn't hold in HSE06.", "The remaining notes are on the crystal's structure and ground state.", "The ground state's moments on plutonium are the spins alone, without the orbital moments that spin–orbit coupling brings. The real moments on plutonium, and their order, may be quite different, or they may vanish.", "The magnetic order is undecided, since the lowest states are too close to rank with confidence.", "The gap depends on the order: in r²SCAN and on the same k-points, another state, with a net moment of 2.0 μB per formula unit, has a gap that is 0.21 eV narrower."]}, "run_times": {"this_property": ["HSE06 single point with band energies (18 atoms, 36 k-points, bands at 5 k-points, spin-polarised): 3.9 min on 16 vCPUs (AMD EPYC).", "PBEsol+U single point, 6 runs (18 atoms, 16 k-points, spin-polarised): 14 to 32 s each on 4 vCPUs (Intel Xeon), summing to 2.2 min.", "PBEsol+U search for the lowest filling of the orbitals (18 atoms, 16 k-points, spin-polarised, light settings): 2.2 min on 4 vCPUs (Intel Xeon).", "HSE06 single point (18 atoms, 36 k-points, spin-polarised): 4.9 min on 16 vCPUs (AMD EPYC).", "Together these used 2.6 vCPU-hours."]}}